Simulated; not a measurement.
{"formula": "Ca2GeS4", "space_group": "Pnma", "property": "relaxed structure and formation energy", "method": {"name": "r²SCAN+rVV10", "program": "dft", "known_error": "On compounds with a large volume per atom in our tests, it missed measured formation enthalpies by 0.06 eV per atom and volumes by 1.7% on average. Its competing phases and elements may have used any of our builds. Put on one zero, their energies agreed within 0.13 meV per atom in nine of ten, but about one magnetic run in fifty ended in another state."}, "notes": ["A learned potential took the relaxation's first steps, and DFT finished it. No distortion of lower symmetry was looked for, except any that an order of spins or orbitals brings, so the crystal may be unstable against one.", "The hull is built from a list of measured and predicted phases of these elements, in the same method. Most of those were relaxed by a learned potential and then loosely by DFT, which in a few left the potential's cell as it was.", "A label such as Ca1 counts that element's sites, in the structure's order.", "The formation energy is relative to fcc Ca, diamond Ge and orthorhombic S₈.", "The gap in r²SCAN+rVV10 is typically 20 to 30% too narrow, by our tests."], "caution": "Some of these results are doubtful; see the notes after them.", "values": {"formation_energy_eV_per_atom": -1.613, "energy_above_hull_meV_per_atom": 0, "cohesive_energy_eV_per_atom": 4.58, "band_gap_eV": 2.95, "gap_is_direct": true, "least_direct_gap_eV": 2.95, "density_g_per_cm3": 2.66, "volume_Å3_per_atom": 25.03, "magnetic_order": "none", "dimensions_of_bonding": 3, "is_polar": false, "nearest_neighbours_Å": {"Ge–S": 2.19, "Ca–S": 2.77}, "neighbours": {"Ca1": "6 S (2 at 2.78, 2 at 2.84 and 2 at 2.85 Å) [CaS₆ octahedron, angles 78 to 102°]", "Ca2": "6 S (1 at 2.77, 2 at 2.84 and 3 at 2.85 Å) [CaS₆ octahedron, angles 75 to 111°]", "Ge": "4 S (1 at 2.19 and 3 at 2.23 Å) [GeS₄ tetrahedron, angles 103 to 115°]", "S1": "1 Ge at 2.23 Å and 3 Ca (1 at 2.77 and 2 at 2.78 Å)", "S2": "1 Ge at 2.19 Å and 3 Ca at 2.85 Å", "S3": "1 Ge at 2.23 Å and 3 Ca (2 at 2.84 and 1 at 2.85 Å)"}, "shortest_distances_of_other_pairs_Å": {"Ca–Ge": 3.52}, "lowest_mixture_of_other_formulas": [{"formula": "CaS", "space_group": "Fm-3m", "share_of_atoms": 0.571, "formation_energy_eV_per_atom": -2.485, "structure_is_from": "the Materials Project"}, {"formula": "GeS2", "space_group": "I-42d", "share_of_atoms": 0.429, "formation_energy_eV_per_atom": -0.399, "structure_is_from": "the Materials Project"}], "energy_above_that_mixture_meV_per_atom": -21}, "measured": ["Measured: density 2.58 g/cm³ (orthorhombic).", "Measured: density 2.66 g/cm³ (orthorhombic, calculated from X-ray cell)."], "structure": {"cell": {"a": 13.603, "b": 8.171, "c": 6.305}, "sites": [["Ca", "4a", 0, 0, 0], ["Ca", "4c", 0.2268, 0.25, 0.4825], ["Ge", "4c", 0.4069, 0.25, 0.9074], ["S", "4c", 0.0582, 0.25, 0.7296], ["S", "4c", 0.4076, 0.25, 0.2554], ["S", "8d", 0.169, 0.5368, 0.2601]], "relaxed_in": "r²SCAN+rVV10", "before_relaxation": {"source": "a calculated one from the Materials Project", "space_group": "Pnma", "cell": {"a": 13.732, "b": 8.224, "c": 6.329}, "sites": [["Ca", "4a", 0, 0, 0], ["Ca", "4c", 0.2266, 0.25, 0.4833], ["Ge", "4c", 0.4069, 0.25, 0.9081], ["S", "4c", 0.0569, 0.25, 0.7281], ["S", "4c", 0.4069, 0.25, 0.2554], ["S", "8d", 0.1683, 0.5382, 0.2608]]}}, "notes_on_the_results": {"notes": ["Through its 6 S, Ca1 shares edges with 4 Ca and 2 Ge, and corners with 4 Ca (Ca–S–Ca 115 to 126°) and 2 Ge. Through its 6 S, Ca2 shares edges with 2 Ca and 1 Ge, and corners with 8 Ca (Ca–S–Ca 115 to 132°) and 4 Ge. Through its 4 S, Ge shares edges with 3 Ca, and corners with 6 Ca.", "Learned potentials relaxed some other structures of this formula and put them higher, and DFT didn't calculate them, so one may still be lower. The nearest is in space group P2_1/m, and is estimated to lie about 55 meV per atom higher.", "The relaxed crystal is itself among the listed phases, one from the Materials Project, and the Materials Project or the COD lists a sample in its space group.", "No moments survive from a start with parallel spins.", "The band gap is direct, at a point near k = (0, 0, 0.43). Here k is in the reciprocal axes of the conventional cell."]}, "run_times": {"relaxation_and_ground_state": ["The learned potential PET-MAD, first guess at the structure, which DFT may not use (28 atoms): 12 s on 4 vCPUs (AMD EPYC).", "r²SCAN+rVV10 single point, 2 runs (28 atoms): 12 s (60 k-points) and 14 s (18 k-points, spin-polarised) on 16 vCPUs (AMD EPYC).", "r²SCAN+rVV10 relaxation (28 atoms, 18 k-points, 5 steps): 10 s on 16 vCPUs (AMD EPYC).", "r²SCAN+rVV10 single point with band energies, 3 runs (28 atoms, 18 k-points): from 13 s (bands at 24 k-points) to 25 s (bands at 81 k-points) on 16 vCPUs (AMD EPYC), summing to 54 s.", "Together these used 25 vCPU-minutes."]}}